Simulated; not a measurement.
{"formula": "SiO2", "space_group": "C2/c", "property": "electric field gradients and quadrupole couplings", "method": {"name": "r²SCAN", "program": "dft", "known_error": "In our tests on 74 crystals, 83 quadrupole couplings of various elements lay typically 10% from the measured ones, and within 25% four times in five, though small ones can be far off."}, "notes": ["The gradients are for atoms at rest. Vzz is the tensor's principal value of largest size. A coupling is the size of eQVzz/h, for the isotope's tabulated quadrupole moment Q (Stone, IAEA, INDC(NDS)-0833, 2021). A site's number counts its element's sites in the structure's order.", "The remaining notes are on the crystal's structure and ground state.", "A crystal with this formula and space group has been made, but this one began from another, predicted structure, and needn't have the same arrangement of atoms.", "The gap in r²SCAN is typically 20 to 30% too narrow, by our tests."], "caution": "The crystal's structure or ground state is in some doubt; see the notes after the results.", "values": {"sites": {"Si": {"Vzz_1e21_V_per_m2": 0.51, "asymmetry": 0.43}, "O1": {"Vzz_1e21_V_per_m2": 10.1, "asymmetry": 0.04, "Vzz_axis": "towards a neighbouring Si", "isotope": "17O", "quadrupole_coupling_size_MHz": 6.23, "highest_NQR_line_MHz": 1.87}, "O2": {"Vzz_1e21_V_per_m2": 9.15, "asymmetry": 0.16, "Vzz_axis": "at 17° to its shortest bond (to Si)", "isotope": "17O", "quadrupole_coupling_size_MHz": 5.66, "highest_NQR_line_MHz": 1.69}, "O3": {"Vzz_1e21_V_per_m2": 8.93, "asymmetry": 0.23, "Vzz_axis": "at 19° to its shortest bond (to Si)", "isotope": "17O", "quadrupole_coupling_size_MHz": 5.53, "highest_NQR_line_MHz": 1.64}}}, "structure": {"cell": {"a": 8.9, "b": 4.856, "c": 8.703, "beta": 112.85}, "sites": [["Si", "8f", 0.1877, 0.1343, 0.8132], ["O", "4c", 0.25, 0.25, 0], ["O", "4e", 0, 0.962, 0.25], ["O", "8f", 0.2028, 0.3708, 0.6894]], "relaxed_in": "r²SCAN", "starting_structure": "a calculated one from the Alexandria database"}, "ground_state": {"method": "r²SCAN", "program": "dft", "energy_above_hull_meV_per_atom": 9, "magnetic_order": "none"}, "notes_on_the_results": {"notes": ["By Löwdin's projections, O1's p orbital along the axis of Vzz holds 1.60 electrons, and the two across it 1.83 each on average; O2's p orbital along the axis of Vzz holds 1.59 electrons, and the two across it 1.82 each on average; O3's p orbital along the axis of Vzz holds 1.59 electrons, and the two across it 1.81 each on average. These counts move charge from anions to cations, so they compare only between sites with like neighbours, and to about 0.03 electron. In our tests such counts followed large changes of a gradient, but not always those of about 10%.", "The remaining notes are on the crystal's structure and ground state.", "The crystal lies 9 meV per atom above another structure of this formula, a measured one (COD 9005017) in space group P3_221."]}, "run_times": {"this_property": ["r²SCAN single point with electric field gradients (12 atoms, 240 k-points): 15 s on 4 vCPUs (Intel Xeon).", "r²SCAN single point (12 atoms, 240 k-points): 14 s on 4 vCPUs (AMD EPYC).", "Together these used 1.9 vCPU-minutes."]}}